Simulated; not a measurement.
{"formula": "AgSn2SbTe4", "space_group": "P2/m", "property": "relaxed structure and formation energy", "method": {"name": "r²SCAN+rVV10", "program": "dft"}, "notes": ["A learned potential took the relaxation's first steps, and DFT finished it. No distortion of lower symmetry was looked for, except any that an order of spins or orbitals brings, so the crystal may be unstable against one.", "The values with spin–orbit coupling rest on a further run, with no atom moved. All the others leave it out.", "The hull is built from a list of measured and predicted phases of these elements, in the same method. Most of those were relaxed by a learned potential and then loosely by DFT, which in a few left the potential's cell as it was.", "In our tests the cohesive energies of 22 transition metals missed by 0.4 eV per atom on average, and a compound carries its elements' errors in proportion.", "The states at the Fermi level are averaged over about 0.1 eV.", "A label such as Sn1 counts that element's sites, in the structure's order.", "Our list of phases has no other structure of this formula, so none was compared.", "r²SCAN+rVV10 puts Cu's and Ag's filled d levels too high, so such a compound's gap is typically 0.6 to 1.1 eV too narrow, and can close."], "values": {"formation_energy_eV_per_atom": -0.172, "energy_above_hull_meV_per_atom": 31, "cohesive_energy_eV_per_atom": 3.04, "band_gap_eV": 0.0, "states_at_fermi_level_per_eV_per_atom": 0.17, "unenhanced_sommerfeld_coefficient_mJ_per_K2_per_mol_of_atoms": 0.41, "density_g_per_cm3": 6.88, "volume_Å3_per_atom": 29.5, "magnetic_order": "none", "formation_energy_with_spin_orbit_eV_per_atom": -0.162, "band_gap_with_spin_orbit_eV": 0.0, "states_at_fermi_level_with_spin_orbit_per_eV_per_atom": 0.19, "dimensions_of_bonding": 3, "is_polar": false, "nearest_neighbours_Å": {"Ag–Te": 2.99, "Sb–Te": 3.06, "Sn–Te": 3.09}, "neighbours": {"Ag": "6 Te (2 at 2.99 and 4 at 3.04 Å) [AgTe₆ octahedron, angles 87 to 93°]", "Sn1": "6 Te (2 at 3.09 and 4 at 3.11 Å) [SnTe₆ octahedron]", "Sn2": "6 Te at 3.16 Å [SnTe₆ octahedron]", "Sb": "6 Te (2 at 3.06 and 4 at 3.09 Å) [SbTe₆ octahedron]", "Te1": "1 Ag at 2.99 Å, 2 Sb at 3.09 Å and 3 Sn (2 at 3.11 and 1 at 3.16 Å)", "Te2": "2 Ag at 3.04 Å, 1 Sb at 3.06 Å and 3 Sn (1 at 3.09 and 2 at 3.16 Å)"}, "lowest_mixture_of_other_formulas": [{"formula": "AgSnTe2", "space_group": "R-3m", "share_of_atoms": 0.5, "formation_energy_eV_per_atom": -0.208, "structure_is_by_analogy": true}, {"formula": "SnSb6Te10", "space_group": "R-3m", "share_of_atoms": 0.236, "formation_energy_eV_per_atom": -0.151, "structure_is_by_analogy": true}, {"formula": "SnTe", "space_group": "Fm-3m", "share_of_atoms": 0.222, "formation_energy_eV_per_atom": -0.283, "structure_is_from": "the Materials Project"}, {"formula": "Sb", "share_of_atoms": 0.042}], "energy_above_that_mixture_meV_per_atom": 31}, "structure": {"cell": {"a": 7.521, "b": 4.426, "c": 7.526, "beta": 109.57}, "sites": [["Ag", "1a", 0, 0, 0], ["Sn", "1e", 0.5, 0.5, 0], ["Sn", "1g", 0.5, 0, 0.5], ["Sb", "1f", 0, 0.5, 0.5], ["Te", "2m", 0.2415, 0, 0.7556], ["Te", "2n", 0.2386, 0.5, 0.2412]], "relaxed_in": "r²SCAN+rVV10", "before_relaxation": {"source": "a calculated one from the Alexandria database", "space_group": "P2/m", "cell": {"a": 7.608, "b": 4.47, "c": 7.613, "beta": 109.48}, "sites": [["Ag", "1a", 0, 0, 0], ["Sn", "1e", 0.5, 0.5, 0], ["Sn", "1g", 0.5, 0, 0.5], ["Sb", "1f", 0, 0.5, 0.5], ["Te", "2m", 0.2394, 0, 0.7546], ["Te", "2n", 0.2377, 0.5, 0.241]]}}, "notes_on_the_results": {"notes": ["Through its 6 Te, Ag shares edges with 2 Ag, 6 Sn and 4 Sb, and corners with 6 Sn. Through its 6 Te, Sn1 shares edges with 4 Ag, 6 Sn and 2 Sb, and corners with 6 Sb. Through its 6 Te, Sn2 shares edges with 2 Ag, 6 Sn and 4 Sb, and corners with 6 Ag. Through its 6 Te, Sb shares edges with 4 Ag, 6 Sn and 2 Sb, and corners with 6 Sn.", "The formation energy is relative to fcc Ag, grey Sn, rhombohedral Sb and trigonal Te.", "No lower state came from starting with parallel or opposed spins.", "It has no gap, as the valence and conduction bands overlap, by at least 0.66 eV.", "With spin–orbit coupling it has no gap, as the valence and conduction bands overlap by at least 0.48 eV. Without it there is none, as they overlap by at least 0.66 eV. The two overlaps come from different k-points, so a change in them needn't all be the coupling's."], "on_the_method": {"known_error": "On compounds with a large volume per atom in our tests, it missed measured formation enthalpies by 0.06 eV per atom and volumes by 1.7% on average. Its competing phases and elements may have used any of our builds. Put on one zero, their energies agreed within 0.13 meV per atom in nine of ten, but about one magnetic run in fifty ended in another state."}}, "run_times": {"relaxation_and_ground_state": ["The learned potential PET-MAD, first guess at the structure, which DFT may not use (8 atoms): 17 s on 4 vCPUs (AMD EPYC).", "r²SCAN+rVV10 single point, 2 runs (8 atoms): 8 s (128 k-points, light settings) and 13 s (36 k-points, spin-polarised) on 4 vCPUs (AMD EPYC).", "r²SCAN+rVV10 single point, 8 runs: from 7 s (8 atoms, 128 k-points, spin-polarised, light settings) to 19 s (16 atoms, 64 k-points, spin-polarised, light settings) on 16 vCPUs (AMD EPYC), summing to 1.8 min.", "r²SCAN+rVV10 relaxation (8 atoms, 144 k-points, 5 steps): 14 s on 16 vCPUs (AMD EPYC).", "r²SCAN+rVV10 single point with band energies, 3 runs (8 atoms, 210 k-points): from 9 s (bands at 43 k-points) to 12 s (bands at 274 k-points) on 16 vCPUs (AMD EPYC), summing to 30 s.", "r²SCAN+rVV10 single point with density of states (8 atoms, 80 k-points, 640-point k-mesh for the density of states): 12 s on 16 vCPUs (AMD EPYC).", "r²SCAN+rVV10+SOC single point with density of states (8 atoms, 80 k-points, 640-point k-mesh for the density of states): 35 s on 16 vCPUs (AMD EPYC).", "r²SCAN+rVV10+SOC single point with band energies (8 atoms, 80 k-points, bands at 15 k-points): 12 s on 16 vCPUs (AMD EPYC).", "Together these used 59 vCPU-minutes."]}}